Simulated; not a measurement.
{"formula": "FrMgNiF6", "space_group": "Imma", "property": "magnetic ordering temperature, exchange couplings and magnons", "method": {"name": "r²SCAN+U (U = 2.4 eV on Ni) fit to collinear orders' energies, with a classical Monte Carlo", "program": "The DFT code and UppASD 6.0.2", "known_error": "On oxides and fluorides with a U it was mostly too low, and came within a quarter of the measured ordering temperature for 7 of 9 in our first test but only 1 of 11 in a second, where it gave 0.1 to 2 times the measured one, and it was far too high for a ferromagnetic iodide."}, "notes": ["The couplings are from the energies of collinear orders, with the relaxed crystal held. 14 runs were made, in cells of up to 36 atoms. The k-meshes have 24 to 45 points.", "The magnons are from linear spin-wave theory without anisotropy.", "The Curie–Weiss temperature is much rougher than an ordering temperature, and can have the wrong sign where couplings compete.", "A coupling's neighbours are the number of such pairs that an atom of its first site has, on average.", "With the same couplings, quantum spins S would have mean-field and Curie–Weiss temperatures (S + 1)/S times as large as these classical ones.", "With a U the couplings and magnons may still be too strong. Classical spins order too low, which can hide that in the temperature.", "The values leave out spin–orbit coupling.", "The remaining notes are on the crystal's structure and ground state.", "Nearly all the compounds of Fr from which the hull is built are copies of like elements' compounds, so a missing competing phase is likelier than usual.", "In our tests on five chlorides and bromides, the gap in r²SCAN with a U was up to 1.5 eV too narrow. We have tested no fluoride, whose gap may be several eV too narrow.", "r²SCAN+U can choose the wrong magnetic order, or give one to a crystal that really has none."], "values": {"neel_temperature_K": 27, "mean_field_temperature_K": 151, "curie_weiss_temperature_K": -146, "model_keeps_the_order": true, "magnon_bandwidth_meV": 79, "fastest_magnon_speed_km_per_s": 43, "slowest_magnon_speed_km_per_s": 5.6, "mean_spins_with_what_they_induce_μB": {"Ni": 1.0}, "chief_couplings": [{"pair": "Ni–Ni", "distance_Å": 3.72, "neighbours": 2, "spins": "opposed", "J_meV": -19.2}, {"pair": "Ni–Ni", "distance_Å": 6.16, "neighbours": 4, "spins": "parallel", "J_meV": 0.18}, {"pair": "Ni–Ni", "distance_Å": 7.19, "neighbours": 4, "spins": "opposed", "J_meV": 0.01}, {"pair": "Ni–Ni", "distance_Å": 7.19, "neighbours": 4, "spins": "opposed", "J_meV": 0.0}, {"pair": "Ni–Ni", "distance_Å": 7.45, "neighbours": 2, "spins": "parallel", "J_meV": -0.05}]}, "structure": {"cell": {"a": 7.111, "b": 7.449, "c": 10.049}, "sites": [["Fr", "4e", 0, 0.25, 0.625], ["Mg", "4c", 0.25, 0.25, 0.25], ["Ni", "4a", 0, 0, 0], ["F", "4e", 0, 0.25, 0.322], ["F", "4e", 0, 0.25, 0.9331], ["F", "16j", 0.1824, 0.0537, 0.1203]], "relaxed_in": "r²SCAN+U (U = 2.4 eV on Ni)", "starting_structure": "a guess, made by putting other elements into another crystal's structure, with its cell estimated from like compounds, by learned potentials and a fit to DFT's volumes"}, "ground_state": {"method": "r²SCAN+U", "program": "dft", "energy_above_hull_meV_per_atom": 12, "magnetic_order": "antiferromagnetic"}, "notes_on_the_results": {"notes": ["They are fitted to E = −Σ J e·e over pairs of unit vectors, so a positive J favours parallel spins. There are 6 couplings, out to 7.4 Å, which take in those of longer bonds. Of the couplings, 1 is too small to tell from none, and taken as none. The fit misses the energies by 0.00 meV per spin, where those energies span 39 meV per spin.", "All of one atom's couplings add up to: Ni +39.1 meV. In such a sum each counts as positive where it favours this order. In the model, parallel spins lie 38 meV per spin above this order, with the structure held.", "In the model this order is stable against every small turn, so no spiral, canting or other order lies lower."]}, "run_times": {"this_property": ["r²SCAN+U single point, 12 runs (36 atoms, 24 k-points, spin-polarised): 23 to 96 s each on 16 vCPUs, summing to 13 min.", "r²SCAN+U single point, 2 runs (18 atoms, 45 k-points, spin-polarised): 72 s to 1.9 min each on 4 vCPUs (Intel Xeon).", "UppASD, classical Heisenberg Monte Carlo temperature scan with the model's ground state and spin waves (4 spins and 32 couplings per cell, supercells of some thousands of spins): 17 s on 16 vCPUs (AMD EPYC).", "Together these used 3.8 vCPU-hours."]}}